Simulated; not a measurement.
{"material": "4 layers of H-MoTe₂, stacked as AbA CaC AcA CaC", "series": ["4 layers of H-MoTe₂: the stacking changes"], "method": "Plane-wave PAW DFT in VASP, with static nuclei and a dipole correction, for a free-standing stack. It's relaxed in r²SCAN+rVV10 at 380 eV and 12×12 k-points, and again in each of rev-vdW-DF2, optB86b-vdW and LDA, on that method's own lattice. The lattice is the lone layer's. HSE06-D3(BJ) gives single points on the r²SCAN+rVV10 structures, at 350 eV and 6×6 k-points. Levels are generalised Kohn–Sham ones, on the mesh and the lines of symmetry, or for HSE06 on its mesh and at the main method's edges and valleys. Spin–orbit coupling is left out unless it's named, and starts with spin were tried in r²SCAN+rVV10. Each layer's type of structure is assumed, and it may never have been made in that form. The stacking is chosen, and keeps its threefold symmetry. It needn't be the lowest. The FFT grids are set by hand, so that compared runs share them, and VASP warns wherever one is under its accurate size.", "definitions": "A stacking's letters are its planes' sites from the bottom, with capitals for the anions and a space between layers. Two layers are parallel if the sites run the same way from the first plane of each to its second. The binding energy is against the layers alone on the same lattice, per area of one interface, and a spacing is between the facing planes of atoms. The potential's step is the electrostatic potential in the vacuum above less that below, and so is positive where the dipole points up. An electron's vacuum level is that much higher below than above. The polarisation is the dipole per area, which is ε₀ times the step. The moved electrons are those that cross the middle of a gap as the layers are put together.", "known_errors": ["Against measurements, r²SCAN+rVV10's mean absolute error, as a share of their mean, is 16% for the steps of BN's and four dichalcogenides' parallel stacks of 2 to 6 layers (chiefly Wang et al., arXiv:2108.07659, and Cao et al., arXiv:2407.20303; 14 values, mostly too low; 18% in changes between like cases, with 13 of 16 the right way; mark met); 0.3% for hexagonal layers' lattice constants, against their bulk crystals' (11 values, mostly too high; 2.2% in changes between like cases, with 53 of 53 the right way; mark met); 1.6% for the distances between layers' middles, against their bulk crystals' (13 values, mostly too high; 3.4% in changes between like cases, with 67 of 67 the right way; mark met). The marks are our own, and were set beforehand.", "r²SCAN+rVV10's steps are 10% off measured ones in bilayers and 20% in thicker stacks, for BN and dichalcogenides. It puts MoS₂'s above those of WS₂, MoSe₂ and WSe₂, where the one study of all four puts it lowest.", "The LDA has no long-range dispersion. Its binding energies in an early sample of bilayers differ from r²SCAN+rVV10's by 34% (144 cases, mostly below, and 50% at worst).", "Band edges and gaps weren't checked against measurements. These methods' gaps, HSE06's included, are usually under a free layer's quasiparticle gap."], "layers": [{"layer": "H-MoTe₂", "structure": "trigonal prismatic (H)", "r²SCAN+rVV10": {"own_lattice_constant_A": 3.536, "strain_percent": 0.0, "size_of_its_own_step_V": 0.0}}], "each_layer_against_the_one_below": ["parallel", "antiparallel", "antiparallel"], "lattice_constant_A": {"r²SCAN+rVV10": 3.536, "LDA": 3.465}, "spacings_from_the_bottom_A": {"r²SCAN+rVV10": [3.57, 3.526, 3.53], "LDA": [3.339, 3.292, 3.284]}, "potential's_step_mV": {"r²SCAN+rVV10": 51.7, "LDA": 69.2, "HSE06-D3(BJ)": 51.6}, "methods_agree_on_its_sign": "yes", "polarisation_pC_per_m": {"r²SCAN+rVV10": 0.458, "LDA": 0.613, "HSE06-D3(BJ)": 0.457}, "rise_of_the_mean_potential_at_the_atoms_from_each_layer_to_the_next_mV": {"r²SCAN+rVV10": [56.0, 1.3, -6.7], "LDA": [77.3, 2.9, -13.1], "HSE06": [58.1, 1.2, -8.4]}, "electrons_moved_up_across_each_gap_1e12_per_cm2": {"r²SCAN+rVV10": [-1.66, -0.03, 0.12]}, "gap_eV": {"r²SCAN+rVV10": 0.992, "LDA": 0.748, "HSE06": 1.322}, "valence_and_conduction_edges_against_the_vacuum_above_eV": {"r²SCAN+rVV10": [-4.984, -3.991], "LDA": [-4.975, -4.227], "HSE06": [-5.136, -3.814]}, "their_places": {"r²SCAN+rVV10": ["Γ, with 11%, 41%, 39% and 9% on the layers from the bottom", "0.60 of the way from Γ to K, with 7%, 33%, 42% and 18% on the layers from the bottom"], "HSE06": ["Γ, with 10%, 40%, 40% and 9% on the layers from the bottom", "0.60 of the way from Γ to K, with 7%, 33%, 42% and 18% on the layers from the bottom"]}, "r²SCAN+rVV10_structure": {"cell_A": [[3.0624, -1.7681, 0.0], [3.0624, 1.7681, 0.0], [0.0, 0.0, 38.0]], "fractional_positions": {"Te": "0.0000 0.0000 0.1706; 0.0000 0.0000 0.2652; 0.6667 0.6667 0.3592; 0.6667 0.6667 0.4539; 0.0000 0.0000 0.5466; 0.0000 0.0000 0.6414; 0.6667 0.6667 0.7342; 0.6667 0.6667 0.8289", "Mo": "0.3333 0.3333 0.2179; 0.0000 0.0000 0.4065; 0.6667 0.6667 0.5940; 0.0000 0.0000 0.7816"}}, "run_times": ["r²SCAN+rVV10 relaxation in VASP, 3 runs (3 atoms): 44 to 109 s each on 8 vCPUs (AMD EPYC, Intel Xeon).", "r²SCAN+rVV10 relaxation in VASP (12 atoms): 550 s on 16 vCPUs (AMD EPYC).", "r²SCAN+rVV10 single point and bands in VASP (12 atoms): 198 s on 32 vCPUs (Intel Xeon).", "rev-vdW-DF2 relaxation in VASP, 3 runs (3 to 12 atoms): 63 to 674 s each on 8 vCPUs (AMD EPYC, Intel Xeon).", "rev-vdW-DF2 single point and bands in VASP (12 atoms): 261 s on 16 vCPUs (AMD EPYC).", "rev-vdW-DF2 single point and bands with spin–orbit coupling in VASP (12 atoms): 732 s on 32 vCPUs (AMD EPYC).", "optB86b-vdW relaxation in VASP, 3 runs (3 to 12 atoms): 58 to 607 s each on 8 vCPUs (AMD EPYC).", "optB86b-vdW single point and bands in VASP (12 atoms): 227 s on 16 vCPUs (AMD EPYC).", "LDA relaxation in VASP, 3 runs (3 to 12 atoms): 35 to 348 s each on 8 vCPUs (AMD EPYC, Intel Xeon).", "LDA single point and bands in VASP (12 atoms): 226 s on 16 vCPUs (AMD EPYC).", "r²SCAN+rVV10 single points with spin in VASP (12 atoms): 1,064 s on 16 vCPUs (AMD EPYC).", "r²SCAN+rVV10 single points of the layers, together and alone, in VASP (12 atoms): 430 s on 16 vCPUs (AMD EPYC).", "HSE06-D3(BJ) single point in VASP (12 atoms): 872 s on 32 vCPUs (AMD EPYC)."]}